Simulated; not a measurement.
{"formula": "Hf2AuB2", "space_group": "Cmmm", "property": "electric field gradients and quadrupole couplings", "method": {"name": "r²SCAN", "program": "dft", "known_error": "These runs use's own PAW data, which differ from the ground state's."}, "notes": ["The gradients are for atoms at rest. Vzz is the tensor's principal value of largest size. A coupling is the size of eQVzz/h, for the isotope's tabulated quadrupole moment Q (Stone, IAEA, INDC(NDS)-0833, 2021).", "Spin–orbit coupling is left out, which can move the gradients at and beside Hf and Au. In our tests it moved some heavy elements' by next to nothing, and Bi's in Bi₂Se₃ by over half."], "caution": "Some of these results are doubtful; see the notes after them.", "values": {"sites": {"Hf": {"Vzz_1e21_V_per_m2": 5.67, "asymmetry": 0.83, "isotope": "177Hf", "quadrupole_coupling_size_MHz": 462, "highest_NQR_line_MHz": 91.7}, "Au": {"Vzz_1e21_V_per_m2": -5.57, "asymmetry": 0.02, "Vzz_axis": "along c", "isotope": "197Au", "quadrupole_coupling_size_MHz": 73.7, "highest_NQR_line_MHz": 36.9}, "B": {"Vzz_1e21_V_per_m2": 0.53, "asymmetry": 0.41, "isotope": "11B", "quadrupole_coupling_size_MHz": 0.523, "highest_NQR_line_MHz": 0.269}}}, "structure": {"cell": {"a": 3.134, "b": 12.844, "c": 3.412}, "sites": [["Hf", "4i", 0, 0.1442, 0], ["Au", "2c", 0.5, 0, 0.5], ["B", "4j", 0, 0.2797, 0.5]], "relaxed_in": "r²SCAN", "starting_structure": "a calculated one from the Open Quantum Materials Database"}, "ground_state": {"method": "r²SCAN", "program": "dft", "energy_above_hull_meV_per_atom": 79, "magnetic_order": "none"}, "notes_on_the_results": {"notes": ["By Löwdin's projections in the DFT code, Au's d orbitals hold 9.51 electrons, and dxy + dx²−y² − (dxz + dyz)/2 − dz² is −0.02, with z along the axis of Vzz. These counts move charge from anions to cations, so they compare only between sites with like neighbours, and to about 0.03 electron. A positive imbalance makes Vzz more positive, but uneven p orbitals, which aren't counted, often outweigh it.", "The gradient at Au is less sure than the known error says. Those of linear gold(I) were 11 to 38% too small, and those of square-planar gold(III) up to 1.9 mm/s off, most of all where the measured one is near zero.", "At Hf and B, a coarser mesh of k-points may change the gradient by up to a quarter, or by 0.04 × 10²¹ V/m² where it is small.", "Where the asymmetry is near 1, Vzz's sign and axis say little."]}, "run_times": {"this_property": ["r²SCAN single point with electric field gradients (5 atoms, 5,760 k-points): 51 s on 4 vCPUs (Intel Xeon).", "r²SCAN single point with electric field gradients on a coarser k-mesh as a check (5 atoms, 2,880 k-points): 25 s on 4 vCPUs (Intel Xeon).", "r²SCAN single point (5 atoms, 1,280 k-points): 23 s on 4 vCPUs (AMD EPYC).", "Together these used 6.6 vCPU-minutes."]}}